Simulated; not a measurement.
{"material": "amorphous Si₄₂N₃₅H₂₃ at 2.465 g/cm³", "nominal_atomic_percent": {"H": 23.0, "N": 35.0, "Si": 42.0}, "how_its_cells_were_made": "Learned potentials (NEPs) cooled 6 melts of about 117 atoms (starting temperature 3400 to 4000 K) at 7.3 to 130 K/ps, at the stated density. Of several coolings of each, the amorphous one of lowest energy was annealed by the learned potential PET-MAD. The amorphous ones were 4 from NEP89 and 2 from the NEP fitted to PBEsol. VASP, in r²SCAN+rVV10 without spin, then relaxed each glass's atoms at 0 K. Springs hindered gas molecules from forming while it was hot. The density is an input. So fast a quench leaves far more dangling bonds than a real film has, and the composition may really crystallise or unmix.", "cells": 6, "density": {"method": "It's an input.", "g_per_cm3": 2.47}, "pressure": {"method": "The static pressure at that density, in r²SCAN+rVV10 by our DFT code.", "known_error": "It was within 1.5 GPa of VASP's in 19 films. It depends on the quench, and isn't a prediction of a deposited film's stress.", "gpa": 1.2}, "thermal_conductivity": {"method": "Calculated by the harmonic theory of Allen and Feldman, in r²SCAN+rVV10 without spin, by our plane-wave PAW DFT code. That relaxed each cell's atoms again at its volume, to 0.003 eV/Å, and found its force constants by perturbation theory, at 500 eV and the k-point (¼, ¼, ¼). They were interpolated to 4×4×4 wavevectors, with the long-ranged forces of the Born charges. Those forces are left out in cell 3, and the levels there are smeared by 0.05 eV. A mode's diffusivity sums its couplings to the others by the heat flux, and we gave that sum's delta function a Gaussian's standard deviation of 1.6 to 1.7 meV, which is four spacings of the lower half of the modes. The modes have Bose–Einstein statistics, and the structure is frozen at every temperature. Anharmonicity, the long free paths of sound waves, any electrons' heat and a film's interfaces are left out.", "known_error": "It failed its check, and can read far too low. For 17 films of silicon nitride, silicon and carbon at room temperature, it gave a median 0.7 of the measured value, and 0.4 to 1.0 for eight in ten. It told them apart no better than one constant does. Hydrogenated silicon came out at a third of the measured value, and a bulk diamond-like carbon at under a tenth. Three carbon films read 0.8 to 1.5 at room temperature, and 0.4 to 0.9 at 100 K.", "numerical_tests": "In tests on ten networks' cells, more k-points moved the value at 300 K by 1% or less, and the Born charges' forces by up to 3%. Twice the atoms raised silicon's by 11%. VASP's force constants, with our own sum, agreed within about 1% in one cell.", "cautions": ["Some of these results are doubtful; see the notes after them."], "at_300_k_w_per_m_k": 0.9, "its_standard_error_over_the_cells": 0.02, "by_cell_at_300_k_w_per_m_k": {"1": 0.976, "2": 0.835, "3": 0.891, "4": 0.914, "5": 0.928, "6": 0.856}, "thermal_diffusivity_at_300_k_mm2_per_s": 0.468, "by_temperature_w_per_m_k": {"100 K": 0.392, "150 K": 0.586, "200 K": 0.725, "250 K": 0.825, "300 K": 0.9, "400 K": 1.0, "500 K": 1.06, "600 K": 1.1}, "notes_on_the_results": {"cautions": ["In cells 1, 3, 5 and 6, halving or doubling the Gaussian changes the value at 100 K by 12 to 17%.", "Cell 3: Its response to a field was very uneven, or off by over 10% by the program's estimate, so it was run again without the field."]}}, "minimum_thermal_conductivity": {"method": "Cahill and Pohl's formula, for comparison, with the speeds of sound from Voigt's averages of VASP's r²SCAN+rVV10 elastic constants. For those a learned potential proposed how the ions follow a strain.", "known_error": "For 17 films, the value at 300 K was a median 0.75 of the measured one, and 0.55 to 1.5 for eight in ten. It told them apart no better than one constant does.", "longitudinal_and_transverse_speeds_km_per_s": [8.41, 4.85], "at_300_k_w_per_m_k": 1.5, "at_high_temperature_w_per_m_k": 2.0}, "thermodynamics": {"method": "Our harmonic sums over the same r²SCAN+rVV10 modes of our DFT code, at constant volume.", "known_error": "They weren't checked against measurements. They leave out anharmonicity, expansion, the glass transition and the configurational entropy.", "heat_capacity_j_per_g_k": {"100 K": 0.215, "150 K": 0.379, "200 K": 0.531, "250 K": 0.666, "300 K": 0.78, "400 K": 0.954, "500 K": 1.07, "600 K": 1.15}, "vibrational_entropy_at_300_k_j_per_k_and_mole_of_atoms": 10.5, "zero_point_energy_mev_per_atom": 131.0}, "vibrations": {"method": "Our sums over the same harmonic r²SCAN+rVV10 modes and Allen–Feldman diffusivities of our DFT code, with the cells pooled. A participation ratio is 1 where all atoms share a mode's energy equally.", "known_error": "They weren't checked against measurements. In four cells of various glasses, VASP's wavenumbers agreed within about 5 cm⁻¹ (root mean square). So small a cell describes the lowest band poorly, and overstates a localised mode's participation ratio.", "columns": ["per cent of the modes", "their mean diffusivity in mm²/s", "per cent of the conductivity at 300 K", "their mean participation ratio at Γ", "per cent of the infrared intensity at Γ, by the Born charges of cells 1, 2, 4, 5 and 6"], "by_wavenumber_per_cm": {"0 to 200": [10.4, 0.89, 36.1, 0.33, 0.7], "200 to 400": [22.8, 0.541, 42.1, 0.4, 3.3], "400 to 600": [17.5, 0.311, 14.3, 0.33, 8.3], "600 to 800": [14.8, 0.132, 3.4, 0.19, 22.9], "800 to 1000": [20.4, 0.166, 3.5, 0.21, 47.7], "1000 to 1200": [6.0, 0.126, 0.5, 0.1, 7.7], "1200 to 1400": [0.3, 0.011, 0.0, 0.02, 0.7], "1400 to 1600": [0.1, 0.105, 0.0, 0.01, 1.5], "1600 to 1800": [0.1, 0.004, 0.0, 0.01, 0.4], "1800 to 2000": [0.1, 0.0, 0.0, 0.01, 0.2], "2000 to 2200": [1.8, 0.002, 0.0, 0.01, 1.9], "2200 to 2400": [4.6, 0.004, 0.0, 0.01, 3.4], "3000 to 3200": [0.1, 0.002, 0.0, 0.01, 0.6], "3200 to 3400": [0.1, 0.0, 0.0, 0.01, 0.1], "3400 to 3600": [0.7, 0.0, 0.0, 0.01, 0.6]}}, "dielectric_response": {"method": "Perturbation theory in r²SCAN+rVV10 by our DFT code, on a shifted 2×2×2 mesh, with the ions' part from the harmonic modes at Γ. One soft mode can dominate that part in a cell, so these are medians over cells 1, 2, 4, 5 and 6.", "known_error": "These weren't checked against measurements, and defect levels in a quenched cell's gap can inflate them. In 16 cells the electronic constant was a median 7% above that of a method in VASP, and the static one 11%.", "electronic_dielectric_constant": 5.39, "static_dielectric_constant": 8.81, "mean_born_charges_e": {"H": -0.41, "N": -2.65, "Si": 2.43}}, "run_times": ["r²SCAN+rVV10 relaxation, perturbation theory with a field and Allen–Feldman sums in our DFT code, 6 runs (117 to 118 atoms): 500 to 862 s each on 16 vCPUs (AMD EPYC).", "r²SCAN+rVV10 relaxation, perturbation theory and Allen–Feldman sums in our DFT code (118 atoms): 669 s on 16 vCPUs (AMD EPYC)."]}